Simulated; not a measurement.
{"formula": "V3Ni5Sb5", "space_group": "C2", "property": "effective masses", "method": {"name": "r²SCAN without spin–orbit coupling or phonons, as the bare bands' conductivity masses, averaged over each edge's carriers at 300 K", "program": "The DFT code and BoltzTraP2 26.3.1", "known_error": "We have no test on the edges of a gap that may lie between d levels, whose masses depend strongly on the functional."}, "notes": ["A carrier's mass is the harmonic mean over directions.", "The distance to the next band is the least at one k-point, among the states within 0.1 eV of the edge.", "Coordinates of k are in the reciprocal axes of the conventional cell."], "caution": "The crystal's structure or ground state is in some doubt; see the notes after the results.", "structure": {"cell": {"a": 12.741, "b": 5.799, "c": 9.057, "beta": 134.96}, "sites": [["V", "2a", 0, 0, 0], ["V", "4c", 0.1971, 0.9885, 0.7966], ["Ni", "2b", 0, 0.1976, 0.5], ["Ni", "4c", 0.1099, 0.7602, 0.9169], ["Ni", "4c", 0.196, 0.238, 0.2751], ["Sb", "2a", 0, 0.5033, 0], ["Sb", "4c", 0.1146, 0.9821, 0.405], ["Sb", "4c", 0.1763, 0.4878, 0.7775]], "relaxed_in": "r²SCAN", "starting_structure": "a calculated one from the Open Quantum Materials Database"}, "values": {"electron_mass_mₑ": 2.4, "electron_masses_by_direction_mₑ": {"along b": 1.4, "at 11° from c": 2.0, "at 11° from the normal to the bc plane": 14}, "electron_density_of_states_mass_mₑ": 4.7, "effective_density_of_conduction_states_at_300_K_per_cm3": 2.6e+20, "conduction_bottom_at": "zone-boundary point k = (0, 0, 0.5)", "distance_to_the_next_conduction_band_eV": 0.01, "hole_mass_mₑ": 1.5, "hole_masses_by_direction_mₑ": {"along b": 0.85, "at 14° from c": 1.5, "at 14° from the normal to the bc plane": 7.0}, "hole_density_of_states_mass_mₑ": 2.8, "effective_density_of_valence_states_at_300_K_per_cm3": 1.2e+20, "valence_top_at": "zone-boundary point k = (0.5, 0.5, 0)", "distance_to_the_next_valence_band_eV": 0.2}, "ground_state": {"method": "r²SCAN", "program": "dft", "energy_above_hull_meV_per_atom": 0, "magnetic_order": "none"}, "notes_on_the_results": {"notes": ["The remaining notes are on the crystal's structure and ground state.", "Without spin–orbit coupling, a narrow gap in r²SCAN of a compound of Sb, Te, Hg or Tl can be too wide as well as too narrow."]}, "run_times": {"this_property": ["r²SCAN single point with band energies, 5 runs (13 atoms, 96 k-points): from 23 s (bands at 72 k-points) to 94 s (bands at 320 k-points) on 16 vCPUs, summing to 4.1 min.", "r²SCAN single point with band energies (13 atoms, 96 k-points, bands at 1 k-point): 53 s on 4 vCPUs (Intel Xeon).", "BoltzTraP2, band interpolation and Boltzmann transport (13 atoms, 8 bands, 583 irreducible k-points): 10 s on 4 vCPUs (AMD EPYC).", "Together these used 70 vCPU-minutes."]}}